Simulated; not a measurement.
{"formula": "Ba2SrTeO6", "space_group": "R-3", "property": "point defect", "of": {"defect": "interstitial H"}, "method": {"name": "r²SCAN supercell at one k-point, searched from several starting structures in PBEsol, relaxed in VASP, given its energies by single points in our DFT code, corrected for its size, and set against HSE06's band edges", "program": "VASP 6.6.1 for the supercells' structures, with our DFT code for their energies, our DFT code for the band edges and the permittivity, and pydefect 0.10.1 for the correction", "known_error": "This sort of defect wasn't checked systematically, but donors' levels deeper than 0.1 eV were 0.4 eV from measured ones on average, and anion vacancies' 0.6 eV; formation energies were 0.5 eV off for Schottky and Frenkel pairs, nearly all in halides, and a like calculation of neutral oxygen vacancies was 0.8 eV off. All those tests but the oxygen vacancies' had VASP's energies for the supercells, and not our DFT code's. The cells weren't relaxed again in our DFT code, which would usually change the energies only slightly. A capture's relaxation and emission peak are more sensitive to that."}, "notes": ["Charges from +1 to −1 were calculated, in a supercell of 60 atoms whose images lie 10.4 Å apart. There, at one mean-value k-point, away from Γ, VASP relaxed ten defect structures with PBEsol, and then, with r²SCAN, the best at each charge that the defect held. A relaxation stops, often at its first step in the second functional, once it is predicted to gain under 4 meV more in the first or 8 meV in the second, and that gain is counted. One that runs out of steps may have up to 50 meV left. The size correction (after Kumagai and Oba) uses a static permittivity of 15.0 to 19.5 by axis.", "Only its likeliest places were calculated, so a lower one may have been missed. Only the nearest neighbours are listed, so longer bonds may be left out. HSE06 often makes so wide a gap too narrow, by a few tenths of an eV or, in the widest, by over 2 eV, so levels may lie further from one edge or both than is given, and one just inside the true gap may be missed. The edges' error also passes into the formation energies of charged states, and of those with a shallow or localised carrier.", "The remaining notes are on the crystal's structure and ground state.", "The gap in r²SCAN is typically 20 to 30% too narrow, by our tests."], "structure": {"cell": {"a": 6.113, "c": 14.745}, "sites": [["Ba", "6c", 0, 0, 0.2516], ["Sr", "3a", 0, 0, 0], ["Te", "3b", 0, 0, 0.5], ["O", "18f", 0.0399, 0.4721, 0.2422]], "relaxed_in": "r²SCAN", "starting_structure": "a calculated one from the Materials Project"}, "values": {"host_band_gap_eV": 5.28, "stable_charges": [1, -1], "transition_levels": [{"charges": "+1/-1", "above_valence_band_eV": 3.87, "below_conduction_band_eV": 1.41}], "formation_energy_with_fermi_level_at_valence_band_top_eV": {"+1": -1.69, "0": 2.52, "-1": 6.05}, "formation_energy_with_fermi_level_in_mid_gap_eV": 0.95, "growth_for_these_energies": {"favours_the_defect": "most", "chemical_potentials_from_elements_at_0_K_eV": {"H": -0.71}, "in_equilibrium_with": ["H₂ gas at 1000 K and 1 bar"]}, "capture_of_a_carrier": {"charge_before": -1, "captures": "hole", "zero_phonon_line_eV": 3.53, "relaxation_energy_eV": 1.23, "mean_phonon_energy_meV": 65, "huang_rhys_factor": null, "classical_barrier_to_nonradiative_capture_eV": null, "emission_peak_if_radiative_eV": 2.31, "emission_width_at_300_K_eV": 0.72}}, "ground_state": {"method": "r²SCAN", "program": "our DFT code", "energy_above_hull_meV_per_atom": 0, "magnetic_order": "none"}, "notes_on_the_results": {"notes": ["Aligned by the mean electrostatic potential, HSE06's valence-band top lies 0.80 eV below r²SCAN's, and its conduction-band bottom 0.24 eV above r²SCAN's, whose gap is 4.24 eV with the supercell's settings. These values leave out spin–orbit coupling, which hardly changes the ground state's gap. Unless it is said below, a deep level stays put while those edges move, so its depth changes by that edge's shift.", "The formation energies and levels are from single points in our DFT code with r²SCAN, at the same k-point, on the structures that VASP relaxed: the perfect cell's and the defect's at charges of +1, 0 and −1. The elements' energies are our DFT code's too, as the chemical potentials are. The structures, the spins, the orbitals that decide which states count and the relaxation that follows a capture are VASP's. So are r²SCAN's own gap and band edges above, and the energy by which the perfect crystal traps a carrier, which therefore compares only roughly with the energies here.", "The level (+1/−1) takes more than one electron at once (negative U), and there the charge 0 lies 0.34 eV higher.", "At a charge of +1, it has 1 O at 0.97 Å. At a charge of −1, it has 1 O at 0.98 Å, and one O atom has moved 1.3 Å towards it.", "At a charge of −1 the defect can capture a hole from the valence-band top, which frees 3.53 eV. The atoms then move, by 4.0 amu^½ Å in mass-weighted distance, and give 1.23 eV to phonons, so the emission peaks at 2.31 eV. Of that relaxation, 0.32 eV is the correction for the cell's size, mostly for the ions' polarisation beyond it. The motion and its forces are only those within the cell. By the forces that set off that motion, the phonons' mean energy is 65 meV. That makes the band 0.66 eV wide at half its height in the cold, and 0.72 eV at 300 K. The classical barrier to capture and the Huang–Rhys factor are too sensitive to the small forces that were left on the initial structure to be given. Any error in HSE06's gap passes into these energies. This capture is at the level (0/−1), 3.53 eV above the valence-band top and 1.75 eV below the conduction-band bottom. That isn't among the levels above, since the state at a charge of 0 misses being stable by 0.34 eV where it comes nearest. In that state, with one unpaired electron and 85% of the atoms' spin on one Te and four O, it has 1 O at 0.98 Å, and one O atom has moved 0.9 Å towards it. Stiff modes rule the phonons' mean energy, so a Huang–Rhys factor made from it would be a lower bound. The hole is taken from its band's edge, though by this method it first traps itself in this crystal, by 0.64 eV, which would lower the zero-phonon line by as much. In our tests in GaN, this method's emission peaks were 0.15 to 0.9 eV too low.", "In r²SCAN the lowest state at a charge of −1 came from the proton's own structure, and lies 0.33 eV below the best from the other starting structures. From +1 to that state the H stays bonded to O, and one Te–O bond lengthens from 2.11 to 2.74 Å.", "H is bonded at −1 as it is at +1, so it isn't a hydride there, and the two electrons are on the host.", "H₂ is taken as no richer than at 1000 K and 1 bar, and all else is at 0 K. Steam and hydrogen's other gaseous compounds are counted only as solids at 0 K, so in a crystal that hydrogen reduces easily the true formation energy is higher. With the Fermi level less than 1.69 eV above the valence-band top its energy is below zero, so it would form until it had pushed the Fermi level back."]}, "run_times": {"this_property": ["Our DFT code, r²SCAN single point, 5 runs: from 6 s (10 atoms, 4×4×4 k-mesh) to 42 s (61 atoms, 1 k-point, spin-polarised) on 4 vCPUs, summing to 1.7 min.", "Our DFT code, HSE06 single point with band energies (10 atoms, 3×3×3 k-mesh, bands at 4 k-points): 30 s on 16 vCPUs (AMD EPYC).", "Our DFT code, r²SCAN single point with band energies (10 atoms, 5×5×5 k-mesh, bands at 4 k-points): 7 s on 4 vCPUs (AMD EPYC).", "Our DFT code, r²SCAN DFPT Γ-point phonons, permittivity and Born charges with their ground state (10 atoms, 4×4×4 k-mesh, further k-points of its own for the field's response): 24 s on 16 vCPUs (AMD EPYC).", "pydefect, finite-size charge corrections, 12 runs: 2 to 3 s each on 4 vCPUs, summing to 29 s.", "Its runs, timed or not, include those on the perfect crystal, and any on an element, but not those behind its hull of competing phases."]}}